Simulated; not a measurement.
{"formula": "TiPd4Pt", "space_group": "C2/m", "property": "relaxed structure and formation energy", "method": {"name": "r²SCAN", "program": "dft", "known_error": "On alloys and other crystals with few anions or none in our tests, it missed measured formation enthalpies by 0.05 eV per atom and volumes by 1.5% on average. Its competing phases and elements may have used any of our builds. Put on one zero, their energies agreed within 0.13 meV per atom in nine of ten, but about one magnetic run in fifty ended in another state."}, "notes": ["A learned potential took the relaxation's first steps, and DFT finished it. No distortion of lower symmetry was looked for, except any that an order of spins or orbitals brings, so the crystal may be unstable against one.", "The values with spin–orbit coupling rest on a further run, with no atom moved. All the others leave it out.", "The hull is built from a list of measured and predicted phases of these elements, in the same method. Most of those were relaxed by a learned potential and then loosely by DFT, which in a few left the potential's cell as it was.", "In our tests the cohesive energies of 22 transition metals missed by 0.4 eV per atom on average, and a compound carries its elements' errors in proportion.", "The states at the Fermi level are averaged over about 0.1 eV.", "A label such as Pd1 counts that element's sites, in the structure's order.", "The formation energy is relative to ω-Ti (lower in r²SCAN than its usual form), fcc Pd (ferromagnetic in r²SCAN, unlike the real metal; the moments lower that metal by about 10 meV per Pd atom) and fcc Pt."], "values": {"formation_energy_eV_per_atom": -0.482, "energy_above_hull_meV_per_atom": 66, "cohesive_energy_eV_per_atom": 4.94, "band_gap_eV": 0.0, "states_at_fermi_level_per_eV_per_atom": 0.61, "unenhanced_sommerfeld_coefficient_mJ_per_K2_per_mol_of_atoms": 1.44, "density_g_per_cm3": 12.42, "volume_Å3_per_atom": 14.9, "magnetic_order": "none", "formation_energy_with_spin_orbit_eV_per_atom": -0.478, "band_gap_with_spin_orbit_eV": 0.0, "states_at_fermi_level_with_spin_orbit_per_eV_per_atom": 0.62, "dimensions_of_bonding": 3, "is_polar": false, "nearest_neighbours_Å": {"Ti–Pd": 2.74, "Pd–Pt": 2.75}, "neighbours": {"Ti": "10 Pd (4 at 2.74, 4 at 2.76 and 2 at 2.79 Å) and 2 Pt at 2.75 Å [cuboctahedron]", "Pd1": "2 Pt at 2.75 Å, 7 Pd (3 at 2.75, 2 at 2.77 and 2 at 2.78 Å) and 3 Ti (2 at 2.76 and 1 at 2.79 Å) [cuboctahedron]", "Pd2": "2 Ti at 2.74 Å, 7 Pd at 2.74 to 2.79 Å and 3 Pt (2 at 2.76 and 1 at 2.79 Å) [cuboctahedron]", "Pt": "10 Pd (4 at 2.75, 4 at 2.76 and 2 at 2.79 Å) and 2 Ti at 2.75 Å [cuboctahedron]"}, "lowest_mixture_of_other_formulas": [{"formula": "TiPd8", "space_group": "I4/mmm", "share_of_atoms": 0.571, "formation_energy_eV_per_atom": -0.357, "structure_is_by_analogy": true}, {"formula": "Ti2Pd3Pt3", "space_group": "P6_3/mmc", "share_of_atoms": 0.381, "formation_energy_eV_per_atom": -0.826, "structure_is_from": "our own calculations"}, {"formula": "TiPd2Pt3", "space_group": "Cmmm", "share_of_atoms": 0.048, "formation_energy_eV_per_atom": -0.629, "structure_is_by_analogy": true}], "energy_above_that_mixture_meV_per_atom": 66}, "structure": {"cell": {"a": 4.793, "b": 8.329, "c": 4.752, "beta": 109.53}, "sites": [["Ti", "2a", 0, 0, 0], ["Pd", "4g", 0, 0.3347, 0], ["Pd", "4h", 0, 0.1648, 0.5], ["Pt", "2d", 0, 0.5, 0.5]], "relaxed_in": "r²SCAN", "before_relaxation": {"source": "a calculated one from the Alexandria database", "space_group": "C2/m", "cell": {"a": 4.829, "b": 8.419, "c": 4.786, "beta": 109.36}, "sites": [["Ti", "2a", 0, 0, 0], ["Pd", "4g", 0, 0.3349, 0], ["Pd", "4h", 0, 0.1647, 0.5], ["Pt", "2d", 0, 0.5, 0.5]]}}, "notes_on_the_results": {"notes": ["Another structure of this formula, one built by analogy with a form of ScPd₄Pt, in space group Cmmm, lies 64 meV per atom below the crystal. That structure has a formation energy of −0.546 eV per atom and 14.9 Å³ per atom, and is listed with 6 atoms in its primitive cell. On its own mesh of k-points, that structure's gap is zero in r²SCAN.", "No lower state came from starting with parallel or opposed spins."]}, "run_times": {"relaxation_and_ground_state": ["The learned potential PET-MAD, first guess at the structure, which DFT may not use (6 atoms): 14 s on 4 vCPUs (AMD EPYC).", "r²SCAN single point, 9 runs (6 atoms): from 11 s (360 k-points, light settings) to 25 s (972 k-points) on 4 vCPUs (Intel Xeon), summing to 2.7 min.", "r²SCAN single point, 4 runs (12 atoms, spin-polarised, light settings): from 11 s (225 k-points) to 29 s (210 k-points) on 16 vCPUs (Intel Xeon), summing to 66 s.", "r²SCAN relaxation, 2 runs (6 atoms, 5 steps): 10 s (8×8×8 k-mesh) and 11 s (972 k-points) on 16 vCPUs (Intel Xeon).", "r²SCAN single point with band energies (6 atoms, 8×8×8 k-mesh, bands at 654 k-points): 5 s on 16 vCPUs (AMD EPYC).", "r²SCAN single point with density of states (6 atoms, 6×6×6 k-mesh, 12×12×12 k-mesh for the density of states): 4 s on 16 vCPUs (AMD EPYC).", "r²SCAN+SOC single point with density of states (6 atoms, 6×6×6 k-mesh, 12×12×12 k-mesh for the density of states): 34 s on 16 vCPUs (Intel Xeon).", "Together these used 46 vCPU-minutes."]}}